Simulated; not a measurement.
{"formula": "Ca3Ru4Si4", "space_group": "I-43m", "property": "optical response and colour of a metal", "method": {"name": "r²SCAN", "program": "dft", "known_error": "In our tests on 21 metals, its reflectance near 633 nm missed the measured one by 4 percentage points in the median, but by 19 to 28 in copper, TiN and AuAl₂, and in an earlier test by 38 in VN."}, "notes": ["The spectrum is that of independent particles, without local fields or spin–orbit coupling. The free electrons' damping isn't calculated, but taken as 0.1 eV. The transitions between bands are smeared by 0.1 eV, and their lifetimes, which would smooth peaks and dips, are left out.", "A reflectance is a flat surface's at normal incidence, and the colour is that of its mirror reflection in daylight. They and ε are means over polarisations. The film is free-standing and has that mean ε, and the sunlight is AM1.5G. The sphere is far smaller than the wavelength, and a value for a range is a mean over photon energy. The dip is the lowest clear local minimum from 390 to 750 nm, and its place is only rough.", "The lowest plasmon is taken as the first energy at which ε₁ rises through zero with an ε₂ under 2, or under 5 if that zero is sharp. The strongest peak of energy loss can lie far higher. Over 8 eV ε₁ often grazes zero, so the plasmon can be many eV wide, and another zero could have counted. Its energy hasn't been tested against measurement."], "structure": {"cell": {"a": 7.407}, "sites": [["Ca", "6b", 0, 0.5, 0.5], ["Ru", "8c", 0.1371, 0.1371, 0.1371], ["Si", "8c", 0.3194, 0.3194, 0.3194]], "relaxed_in": "r²SCAN", "starting_structure": "a calculated one from the Alexandria database"}, "values": {"unscreened_plasma_energy_of_free_electrons_eV": 1.8, "lowest_plasmon_eV": 16.99, "interband_onset_eV": null, "reflectance_percent": {"450 nm": 35, "550 nm": 39, "633 nm": 49, "650 nm": 51}, "permittivity_at_633_nm": {"ε1": -2.5, "ε2": 11}, "dip_in_reflectance": {"wavelength_nm": 570, "reflectance_percent": 37}, "interband_ε2": {"0.5 eV": 54, "0.75 eV": 48, "1 eV": 51, "1.25 eV": 30, "1.5 eV": 18, "2 eV": 9.9, "3 eV": 8.5, "5 eV": 8.1}, "plasmonic_quality_−ε1/ε2_at_633_nm": 0.24, "colour_CIELAB": {"L*": 70, "a*": 0, "b*": 6, "C*": 6}, "sunlight_absorbed_by_an_opaque_piece_percent": 46, "daylight_through_a_10_nm_film_percent": 40, "absorption_of_a_small_sphere_in_water_um2_per_um3": {"400 to 700 nm": 22, "700 to 1350 nm": 6.4}, "mean_interband_ε2_from_800_to_2500_nm": 40}, "ground_state": {"method": "r²SCAN", "program": "dft", "energy_above_hull_meV_per_atom": 39, "magnetic_order": "none"}, "notes_on_the_results": {"notes": ["The mean ε₁ first rises through zero at 0.14 eV, but with an ε₂ of 130 that is too damped to count as a plasmon. The lowest zero that is sharp, or has little loss, is the plasmon at 16.99 eV.", "Up to 8 eV, the mean ε₂ of the transitions between bands has local peaks of 64 at 0.9 eV and 13 at 2.4 eV. It is already over 1 at 0.3 eV, the lowest energy that is looked at, so no onset is given. A clear window, in which it stays under 1 just above the plasmon, is looked for only where the plasmon lies under 5 eV.", "Between 0.5 and 5 eV, a small sphere of it in water absorbs with its most prominent peak at 2.07 eV, where its cross-section for each volume is 22 μm² per μm³ and ε is −0.62 + 9.0i. By 5 eV that cross-section has risen further, to 51. The sphere's plasmon needs ε₁ near −3.5 and a small ε₂."]}, "run_times": {"this_property": ["r²SCAN single point with independent-particle optics (11 atoms, 7×7×7 k-mesh, 152 bands, k·p interpolation between the k-points): 63 s on 4 vCPUs (AMD EPYC)."]}}